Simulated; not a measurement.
{"formula": "RbAgCoCl4", "space_group": "P2_1/m", "property": "Bader charges", "method": {"name": "r²SCAN+U+rVV10 (U = 2.3 eV on Co), with Bader's analysis of the density", "program": "our DFT code", "known_error": "In our tests on over 100 crystals, our DFT code's and VASP's mean charges of an element differed by 0.01 e in the median, and by about 0.3 e at most, in perchlorates, where our DFT code's match a calculation with all the electrons."}, "notes": ["Sites are numbered by element in the order of the structure's list, and are given only where an element's atoms differ by 0.05 e or more.", "A Bader charge is not an oxidation state: in a salt it's usually smaller, and in an alloy it also counts how the atoms share the space.", "Our own script averages the atoms' charges, and gives any maximum of the density on a bond between two like atoms of a non-metal or metalloid to those atoms.", "The remaining notes are on the crystal's structure and ground state.", "In our tests on five chlorides and bromides, the gap in r²SCAN with a U was up to 1.5 eV too narrow.", "r²SCAN+U+rVV10 can choose the wrong magnetic order, or give one to a crystal that really has none."], "structure": {"cell": {"a": 6.139, "b": 6.967, "c": 8.864, "beta": 107.78}, "sites": [["Rb", "2e", 0.241, 0.25, 0.4308], ["Ag", "2e", 0.32, 0.25, 0.9691], ["Co", "2e", 0.704, 0.25, 0.8196], ["Cl", "2e", 0.8488, 0.25, 0.6138], ["Cl", "2e", 0.9654, 0.25, 0.0616], ["Cl", "4f", 0.4526, -0.0014, 0.7817]], "relaxed_in": "r²SCAN+U+rVV10 (U = 2.3 eV on Co)", "starting_structure": "a calculated one from the Alexandria database"}, "values": {"mean_charges_e": {"Rb": 0.88, "Ag": 0.61, "Co": 1.19, "Cl": -0.67}, "charges_of_unlike_sites_e": {"Cl1": -0.73, "Cl2": -0.65, "Cl3": -0.65}, "mean_basin_volumes_Å3": {"Rb": 28.1, "Ag": 20.1, "Co": 12.0, "Cl": 30.1}}, "ground_state": {"method": "r²SCAN+U+rVV10", "program": "our DFT code", "energy_above_hull_meV_per_atom": 39, "magnetic_order": "antiferromagnetic"}, "run_times": {"this_property": ["Our DFT code, r²SCAN+U+rVV10 single point with Bader charges (14 atoms, 120 k-points, spin-polarised): 96 s on 16 vCPUs (Intel Xeon)."]}}